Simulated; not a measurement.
{"layers_of": "CHC", "formula": "C2H", "series": "Only the coverage changes.", "face": "IrSi(011)", "about": "Part of a network of reactions for the thermal atomic layer deposition of IrSi on itself. The slab was cut from the crystal at rev-vdW-DF2's lattice (a = 5.556, b = 3.295, c = 6.265 Å), and is 7.4 Å thick, with its lowest 50% of atoms held and Si outermost. In rev-vdW-DF2 it had the lowest surface energy, by only 1 to 3%, of 38 endings of 9 low-index faces that aren't polar, each in its smallest cell, at chemical potentials midway between those of the film's equilibria with its two neighbouring solids. In rev-vdW-DF2's tests of this slab with Cl, CO and an adatom, a finer k-mesh than the energies' moved an energy of adsorption by up to 0.03 eV (1.6%), and more held layers by 0.07 eV (4.1%), where the percentages are of those energies' mean size.", "method": "Plane-wave PAW DFT in our DFT code. rev-vdW-DF2 made the structures and vibrations, from starts that learned potentials proposed, and r²SCAN+rVV10, optB88-vdW and RPBE are single points on those structures. optB88-vdW is close kin to rev-vdW-DF2, so their agreement shows little. RPBE has no dispersion, so it binds large fragments too weakly, to the slab and to each other. A star marks what is adsorbed. Energies are electronic, with no zero-point energy unless they say so. PET-MAD ran with D3 dispersion. The slab is Ir48Si48, with its lowest 48 atoms held, in a cell of 1.57 nm² by 25 Å, with a dipole correction. Its k-mesh is 2×2 shifted for structures and 2×2 shifted for energies, which are extrapolated from a Gaussian smearing of 0.2 eV. Each energy had a search for lower electronic states. rev-vdW-DF2's also tested for a magnet, and the other methods have spin only where it found one. Each layer is the lowest that was found with every copy whole and touching the slab, and with no atom of the slab over about 1.8 Å from its site. It has to repeat with the cell, so an order that doesn't fit is missed. Copies may not come within bonding distance, of about 1.25 single bonds, except by metal, Si or B atoms, or as bare P. Nothing here tests a layer against breaking up, or against a compound of the film.", "known_errors": ["Against 9 binding energies of H, O and small molecules on Ru, Rh and Ir, derived from measurements, the mean absolute error was 0.33 eV (29% of the mean size) in rev-vdW-DF2, 0.49 (43%) in r²SCAN+rVV10, 0.33 (29%) in optB88-vdW and 0.29 (25%) in RPBE. In rev-vdW-DF2, all of them were too strong. RPBE's error is mostly that of NH₃ and two alkanes, which it binds too weakly or not at all. In rev-vdW-DF2, 7 differences between them of over 0.2 eV (0.61 on average) were 25% off, and 100% had the right sign. So rev-vdW-DF2 missed our pass mark (0.2 eV and 25%, with differences under 50% off and 85% right in sign). Trends between faces are barely tested. No measured case had a halogen, a precursor or a large ligand, or was on Mo or a compound.", "Against the 7 densest layers seen in vacuum on Ru and Rh, the mean absolute error was 0.10 of a layer (17% of the mean size) in rev-vdW-DF2, 0.14 (23%) in r²SCAN+rVV10, 0.10 (17%) in optB88-vdW and 0.08 (14%) in RPBE. Ours end where one more molecule binds by under 30 kT, partly at assumed temperatures, and Cl's and Br's were 56% and 31% too dense in rev-vdW-DF2, though slow sticking may limit the measured ones. Against 2 measured falls of binding with coverage on Ru, the mean absolute error was 0.18 eV (41% of the mean size) in rev-vdW-DF2, 0.15 (34%) in r²SCAN+rVV10, 0.18 (40%) in optB88-vdW and 0.07 (16%) in RPBE. So rev-vdW-DF2 met our pass mark (20% in the layers, and 0.2 eV and 50% in the falls). No measured case was of a large ligand, or on Mo or a compound.", "For 42 random fragments and faces, a search twice as long from another seed differed by 0.010 eV a copy on average over 216 counts (4% of their mean change with coverage), and 0.24 at worst, where no atom of the slab had moved by over 0.8 Å. Where one had, it was 0.037 eV a copy on average over 69 counts (11% of their mean change with coverage), and 0.23 at worst.", "In 54 random cases with no spin in the narrower cells, VASP's r²SCAN+rVV10 gave the changes in a copy's mean energy with coverage within 0.011 eV of this program's on average (2.4% of their mean size), and 0.05 eV at worst."], "search": "At each count the learned potential PET-MAD began 64 to 128 relaxations, of ordered and random arrangements and of changes to the lowest. Another learned potential also ranked the lowest, with short anneals. DFT relaxed up to 4 of each count, and a lower one may exist.", "reaction": "2 CH4(g) → CHC* + 3.5 H2(g)", "how_to_read": "A further copy's energy is the mean for those added since the row before. Structures have z from the clean slab's highest atom. Distances between copies leave out H. Only the last listed copy vibrates, with everything else still, and it needn't be a typical one.", "clean_face_in_rev-vdW-DF2": {"sides_Å": [[13.18, 0.0], [-5.57, 11.94]], "repeats_of_its_smallest_cell": 4, "work_function_eV": 4.95, "highest_atoms_Å": "Si 3.93 8.14 -1.54; Si -0.75 11.13 -1.54; Si 8.62 5.16 -1.54; Si 0.13 2.17 -1.54; Si 5.28 11.49 -1.54; Si 6.16 2.53 -1.54; Si -3.21 8.50 -1.54; Si 1.47 5.52 -1.54; Ir 6.87 0.32 -0.82; Ir 2.18 3.30 -0.82; Ir 5.99 9.27 -0.82; Ir -2.50 6.29 -0.82; Ir 1.63 7.85 -0.82; Ir -3.06 10.84 -0.82; Ir 6.31 4.87 -0.82; Ir 11.00 1.88 -0.82; Ir 7.51 11.87 -0.60; Ir 8.39 2.92 -0.60; Ir -0.98 8.88 -0.60; Ir 3.71 5.90 -0.60; Ir 3.34 10.33 -0.60; Ir 4.22 1.38 -0.60; Ir 8.02 7.35 -0.60; Ir -0.47 4.36 -0.60; Si 1.00 10.04 0.00; Si 1.89 1.09 0.00; Si 5.69 7.06 0.00; Si 10.38 4.07 0.00; Si 9.12 0.68 0.00; Si 4.43 3.66 0.00; Si 8.24 9.63 0.00; Si -0.25 6.65 0.00"}, "layers": [{"copies": 1, "per_nm²": 0.6, "each_further_copy_eV": {"rev-vdW-DF2": 3.19, "r²SCAN+rVV10": 3.28, "optB88-vdW": 3.3, "RPBE": 3.81, "range": "0.62 eV, 18% of their mean size (0.11 eV without RPBE)", "signs": "agree"}, "in_rev-vdW-DF2": {"copies_by_their_bonds": {"C to 1 Ir and 1 Si; C to 2 Ir and 1 Si": 1}, "bonds_to_the_slab_Å": {"C–Ir": "2.08 to 2.30", "C–Si": "1.80 to 1.85"}, "mean_bader_charge_e": -1.63, "work_function_eV": 4.8, "largest_move_of_a_slab_atom_Å": 0.32, "the_last_copy's_wavenumbers_cm-1": "257 356 499 581 658 786 1074 1257 3069", "structure_Å": "C 8.26 -0.52 0.86; C 6.95 -0.77 1.35; H 6.49 -0.29 2.21"}}, {"copies": 4, "per_nm²": 2.5, "each_further_copy_eV": {"rev-vdW-DF2": 3.11, "r²SCAN+rVV10": 3.21, "optB88-vdW": 3.25, "RPBE": 3.75, "range": "0.64 eV, 19% of their mean size (0.14 eV without RPBE)", "signs": "agree"}, "mean_of_all_copies_eV": {"rev-vdW-DF2": 3.13, "r²SCAN+rVV10": 3.23, "optB88-vdW": 3.26, "RPBE": 3.76}, "in_rev-vdW-DF2": {"copies_by_their_bonds": {"C to 1 Ir and 1 Si; C to 2 Ir and 1 Si": 4}, "bonds_to_the_slab_Å": {"C–Ir": "2.10 to 2.27", "C–Si": "1.81 to 1.84"}, "to_the_nearest_other_copy_Å": "4.69", "mean_bader_charge_e": -1.69, "work_function_eV": 4.33, "largest_move_of_a_slab_atom_Å": 0.72, "the_last_copy's_wavenumbers_cm-1": "273 375 494 589 680 783 1078 1220 3068", "structure_Å": "C -2.11 4.96 0.74; C -0.80 5.19 1.26; H -0.35 4.70 2.13; C 2.58 1.97 0.74; C 3.89 2.21 1.26; H 4.34 1.71 2.13; C 1.69 10.93 0.74; C 3.01 11.16 1.26; H 3.45 10.67 2.13; C 6.38 7.94 0.74; C 7.69 8.18 1.26; H 8.14 7.68 2.13"}}, {"copies": 8, "per_nm²": 5.1, "mean_of_all_copies_eV": {"rev-vdW-DF2": 3.53, "r²SCAN+rVV10": 3.8, "optB88-vdW": 3.51, "RPBE": 4.1}, "in_rev-vdW-DF2": {"copies_by_their_bonds": {"C to 1 Ir and 1 Si; C to 2 Ir": 2, "C to 1 Si; C to 2 Ir and 1 Si": 2, "C to 1 Ir and 1 Si; C to 2 Ir and 1 Si": 2, "C to 1 Ir and 1 Si; C to 1 Si": 1, "C to 1 Si": 1}, "bonds_to_the_slab_Å": {"C–Ir": "1.86 to 2.31", "C–Si": "1.79 to 2.22"}, "to_the_nearest_other_copy_Å": "2.94 to 3.21", "mean_bader_charge_e": -1.08, "work_function_eV": 4.13, "largest_move_of_a_slab_atom_Å": 1.1, "the_last_copy_is_bonded": "C to 1 Si", "the_last_copy's_wavenumbers_cm-1": "64 90 279 311 435 631 645 2024 3361", "structure_Å": "C 11.72 0.41 0.85; C 10.55 0.94 1.28; H 10.50 1.65 2.11; C -2.28 9.81 0.75; C -2.89 9.96 1.92; H -2.60 9.57 2.90; C 6.99 3.68 0.80; C 6.25 3.71 1.92; H 6.43 3.19 2.86; C 6.59 8.22 0.74; C 7.92 8.38 1.21; H 8.28 7.76 2.04; C 3.68 2.55 0.67; C 2.42 2.28 1.27; H 2.01 2.76 2.16; C -1.12 3.88 1.44; C -2.16 3.97 2.20; H -2.54 3.92 3.21; C 2.31 6.46 0.94; C 1.16 7.02 1.35; H 1.08 7.73 2.17; C 0.95 10.14 2.06; C 0.94 10.23 3.28; H 0.93 10.33 4.35"}}, {"copies": 10, "per_nm²": 6.4, "mean_of_all_copies_eV": {"rev-vdW-DF2": 3.63, "r²SCAN+rVV10": 3.9, "optB88-vdW": 3.58, "RPBE": 4.15}, "in_rev-vdW-DF2": {"copies_by_their_bonds": {"C to 1 Si": 5, "C to 1 Ir; C to 1 Ir and 1 Si": 1, "C to 1 Ir and 1 Si; C to 2 Ir and 1 Si": 1, "C to 1 Ir and 1 Si; C to 2 Ir": 1, "C to 1 Ir and 1 Si; C to 1 Si": 1, "C to 1 Si; C to 2 Ir and 1 Si": 1}, "bonds_to_the_slab_Å": {"C–Ir": "1.87 to 2.45", "C–Si": "1.83 to 2.40"}, "to_the_nearest_other_copy_Å": "3.14 to 3.70", "mean_bader_charge_e": -0.84, "work_function_eV": 3.96, "largest_move_of_a_slab_atom_Å": 0.95, "the_last_copy_is_bonded": "C to 1 Si; C to 2 Ir and 1 Si", "the_last_copy's_wavenumbers_cm-1": "194 372 385 449 581 653 976 1445 3061", "structure_Å": "C 4.23 10.74 1.03; C 5.26 9.89 1.12; H 5.83 9.65 2.02; C 10.19 4.07 2.01; C 10.14 4.20 3.22; H 10.10 4.32 4.29; C 7.31 0.93 0.51; C 8.10 1.41 1.46; H 7.90 1.87 2.43; C 8.48 9.22 1.96; C 8.69 9.01 3.14; H 8.87 8.83 4.18; C -2.02 6.88 0.51; C -1.14 7.32 1.40; H -1.24 7.84 2.36; C 4.47 3.29 1.97; C 4.56 3.10 3.17; H 4.64 2.95 4.23; C 0.77 10.04 2.00; C 0.69 10.16 3.21; H 0.64 10.28 4.28; C 5.40 6.87 2.03; C 5.27 6.89 3.24; H 5.16 6.91 4.30; C 0.04 0.32 1.10; C 0.94 0.87 1.85; H 1.10 1.28 2.85; C 1.09 4.12 0.71; C 1.22 5.04 1.68; H 1.97 5.07 2.48"}}, {"copies": 12, "per_nm²": 7.6, "mean_of_all_copies_eV": {"rev-vdW-DF2": 3.64, "r²SCAN+rVV10": 3.92, "optB88-vdW": 3.59, "RPBE": 4.22}, "in_rev-vdW-DF2": {"copies_by_their_bonds": {"C to 1 Si": 5, "C to 1 Si; C to 2 Ir and 1 Si": 3, "C to 1 Ir; C to 1 Ir and 1 Si": 2, "C to 1 Ir and 1 Si; C to 2 Ir": 1, "C to 1 Ir and 1 Si; C to 2 Ir and 1 Si": 1}, "bonds_to_the_slab_Å": {"C–Ir": "1.87 to 2.45", "C–Si": "1.82 to 2.35"}, "to_the_nearest_other_copy_Å": "2.96 to 3.42", "mean_bader_charge_e": -0.86, "work_function_eV": 3.85, "largest_move_of_a_slab_atom_Å": 1.43, "the_last_copy_is_bonded": "C to 1 Ir and 1 Si; C to 2 Ir and 1 Si", "the_last_copy's_wavenumbers_cm-1": "200 288 345 447 503 625 834 1563 3123", "structure_Å": "C 8.47 9.32 1.95; C 8.70 9.31 3.15; H 8.89 9.30 4.20; C 4.18 10.60 1.11; C 5.28 9.85 1.16; H 5.90 9.65 2.05; C 4.57 3.36 2.06; C 4.67 3.25 3.27; H 4.77 3.17 4.33; C 10.13 4.08 2.03; C 10.05 4.20 3.24; H 9.98 4.32 4.30; C 7.17 0.88 0.59; C 8.00 1.34 1.50; H 7.94 1.80 2.48; C -2.00 6.93 0.45; C -1.24 7.46 1.42; H -1.58 8.00 2.30; C 2.61 6.77 0.85; C 2.13 6.78 2.10; H 2.59 6.36 3.00; C 5.68 6.82 2.05; C 5.77 6.84 3.27; H 5.84 6.86 4.34; C 0.73 10.07 1.98; C 0.61 10.23 3.18; H 0.53 10.36 4.24; C 0.25 4.80 0.96; C 1.34 4.04 1.16; H 1.96 4.00 2.06; C -0.88 1.09 0.79; C -0.09 1.44 1.82; H -0.34 2.08 2.66; C 2.93 -0.53 0.56; C 3.01 0.46 1.42; H 3.51 0.66 2.37"}}, {"copies": 14, "per_nm²": 8.9, "mean_of_all_copies_eV": {"rev-vdW-DF2": 3.78, "r²SCAN+rVV10": 4.07, "optB88-vdW": 3.69, "RPBE": 4.35}, "in_rev-vdW-DF2": {"copies_by_their_bonds": {"C to 1 Si": 8, "C to 1 Ir; C to 2 Ir": 6}, "bonds_to_the_slab_Å": {"C–Ir": "1.94 to 2.41", "C–Si": "1.82 to 1.84"}, "to_the_nearest_other_copy_Å": "2.89 to 3.29", "mean_bader_charge_e": -0.57, "work_function_eV": 3.74, "largest_move_of_a_slab_atom_Å": 0.35, "the_last_copy_is_bonded": "C to 1 Si", "the_last_copy's_wavenumbers_cm-1": "68 137 281 327 439 621 628 2041 3368", "structure_Å": "C -2.38 9.85 0.86; C -1.76 9.05 1.59; H -1.41 8.53 2.47; C 10.29 3.94 2.13; C 10.29 3.90 3.35; H 10.26 3.87 4.42; C 1.15 9.80 2.00; C 1.33 9.70 3.20; H 1.49 9.61 4.25; C 9.46 6.44 0.89; C 8.42 6.56 1.59; H 7.78 6.55 2.45; C 4.16 3.77 2.03; C 3.96 3.94 3.22; H 3.79 4.09 4.26; C 8.16 9.44 2.11; C 8.18 9.40 3.32; H 8.22 9.35 4.39; C 1.84 0.97 2.14; C 1.83 0.90 3.35; H 1.81 0.84 4.42; C 5.22 7.26 1.94; C 4.93 7.48 3.10; H 4.66 7.68 4.12; C 5.75 0.47 0.83; C 4.84 0.70 1.66; H 4.27 0.81 2.56; C 11.65 0.90 0.89; C 12.14 0.09 1.70; H 12.41 -0.46 2.58; C 6.93 3.85 0.88; C 7.45 3.02 1.66; H 7.73 2.46 2.53; C 9.05 0.39 2.05; C 9.02 0.32 3.26; H 9.01 0.23 4.33; C 1.05 3.44 0.81; C 0.10 3.58 1.59; H -0.51 3.61 2.48; C 0.02 6.49 2.01; C 0.20 6.45 3.21; H 0.38 6.41 4.27"}}, {"copies": 16, "per_nm²": 10.2, "each_further_copy_eV": {"rev-vdW-DF2": 3.99, "r²SCAN+rVV10": 4.44, "optB88-vdW": 3.88, "RPBE": 4.94, "range": "1.06 eV, 25% of their mean size (0.56 eV without RPBE)", "signs": "agree"}, "mean_of_all_copies_eV": {"rev-vdW-DF2": 3.8, "r²SCAN+rVV10": 4.11, "optB88-vdW": 3.72, "RPBE": 4.43}, "in_rev-vdW-DF2": {"copies_by_their_bonds": {"C to 1 Ir; C to 2 Ir": 8, "C to 1 Si": 8}, "bonds_to_the_slab_Å": {"C–Ir": "1.96 to 2.42", "C–Si": "1.84"}, "to_the_nearest_other_copy_Å": "2.92", "mean_bader_charge_e": -0.55, "work_function_eV": 3.65, "largest_move_of_a_slab_atom_Å": 0.33, "the_last_copy_is_bonded": "C to 1 Si", "the_last_copy's_wavenumbers_cm-1": "99 143 304 339 433 609 628 2042 3366", "structure_Å": "C -2.39 9.93 0.88; C -1.90 9.13 1.70; H -1.65 8.57 2.58; C 10.34 3.99 2.16; C 10.31 3.87 3.37; H 10.26 3.78 4.44; C 2.29 6.94 0.88; C 2.78 6.14 1.70; H 3.04 5.58 2.58; C 0.97 9.96 2.16; C 0.94 9.85 3.37; H 0.89 9.75 4.44; C 9.57 6.51 0.88; C 8.64 6.61 1.70; H 8.02 6.61 2.58; C 4.37 3.59 2.16; C 4.28 3.52 3.37; H 4.21 3.43 4.44; C 8.18 9.56 2.16; C 8.08 9.49 3.37; H 8.01 9.40 4.44; C 4.88 9.49 0.88; C 3.95 9.60 1.70; H 3.33 9.59 2.58; C 1.85 1.01 2.16; C 1.82 0.89 3.37; H 1.77 0.79 4.44; C 5.65 6.98 2.16; C 5.62 6.86 3.37; H 5.57 6.76 4.44; C 5.76 0.54 0.88; C 4.83 0.64 1.70; H 4.22 0.64 2.58; C 11.67 0.97 0.88; C 12.15 0.17 1.70; H 12.41 -0.39 2.58; C 6.98 3.96 0.88; C 7.47 3.16 1.70; H 7.73 2.60 2.58; C 9.06 0.61 2.16; C 8.97 0.53 3.37; H 8.90 0.45 4.44; C 1.08 3.52 0.88; C 0.15 3.63 1.70; H -0.47 3.62 2.58; C -0.31 6.58 2.16; C -0.41 6.50 3.37; H -0.47 6.42 4.44"}}, {"copies": 18, "per_nm²": 11.4, "mean_of_all_copies_eV": {"rev-vdW-DF2": 3.97, "r²SCAN+rVV10": 4.31, "optB88-vdW": 3.89, "RPBE": 4.61}, "in_rev-vdW-DF2": {"copies_by_their_bonds": {"C to 1 Si": 8, "C to 1 Ir and 1 Si; C to 2 Ir and 1 Si": 3, "C to 1 Ir; C to 2 Ir": 2, "C to 2 Ir; C to 2 Ir and 2 Si": 1, "C to 1 Ir and 1 Si; C to 1 Si": 1, "C to 2 Ir": 1, "C to 1 Ir; C to 1 Ir and 1 Si": 1, "C to 1 Ir and 1 Si": 1}, "bonds_to_the_slab_Å": {"C–Ir": "1.87 to 2.45", "C–Si": "1.81 to 2.40"}, "to_the_nearest_other_copy_Å": "2.60 to 3.06", "mean_bader_charge_e": -0.85, "work_function_eV": 3.57, "largest_move_of_a_slab_atom_Å": 1.55, "the_last_copy_is_bonded": "C to 1 Ir; C to 2 Ir", "the_last_copy's_wavenumbers_cm-1": "184 236 322 425 483 510 763 1836 3291", "structure_Å": "C 0.29 4.91 2.83; C 0.50 4.24 3.82; H 0.69 3.62 4.67; C 5.94 5.62 2.88; C 6.20 5.50 4.06; H 6.40 5.36 5.11; C 1.49 9.88 3.05; C 1.49 9.58 4.23; H 1.50 9.31 5.27; C 0.75 1.84 0.30; C -0.47 2.50 0.72; H -0.67 2.58 1.79; C 7.41 8.58 0.56; C 7.25 7.36 1.25; H 8.01 7.07 1.98; C -2.40 6.65 0.79; C -1.83 6.70 1.93; H -1.97 7.13 2.92; C 2.35 0.65 2.59; C 2.49 0.46 3.78; H 2.59 0.27 4.83; C 6.74 3.61 0.82; C 7.19 2.81 1.67; H 7.45 2.32 2.59; C -1.83 9.84 0.94; C -1.47 9.82 2.13; H -1.16 9.81 3.16; C 6.11 -0.14 0.92; C 5.14 0.73 1.20; H 4.84 1.15 2.16; C 7.40 11.18 1.85; C 6.66 11.96 2.43; H 5.96 12.62 2.91; C 10.01 4.12 2.15; C 9.86 4.04 3.36; H 9.73 3.99 4.42; C 9.09 9.19 2.88; C 9.14 8.66 3.98; H 9.21 8.21 4.95; C 9.14 0.69 2.37; C 9.01 0.60 3.58; H 8.90 0.49 4.64; C 0.57 8.61 0.59; C 0.89 7.29 1.09; H 1.72 7.27 1.82; C 3.86 3.57 1.98; C 3.61 3.65 3.17; H 3.41 3.75 4.21; C 3.54 7.43 -0.27; C 4.03 6.72 0.86; H 3.39 6.55 1.74; C 5.04 9.57 0.94; C 4.21 9.63 1.87; H 3.79 9.61 2.86"}}, {"copies": 19, "per_nm²": 12.1, "mean_of_all_copies_eV": {"rev-vdW-DF2": 4.0, "r²SCAN+rVV10": 4.33, "optB88-vdW": 3.92, "RPBE": 4.65}, "in_rev-vdW-DF2": {"copies_by_their_bonds": {"C to 1 Si": 9, "C to 1 Ir and 1 Si; C to 2 Ir and 1 Si": 3, "C to 1 Ir; C to 2 Ir": 2, "C to 1 Ir and 1 Si; C to 2 Ir and 2 Si": 2, "C to 2 Ir; C to 2 Ir and 2 Si": 1, "C to 1 Ir and 1 Si; C to 1 Si": 1, "C to 1 Si; C to 2 Ir": 1}, "bonds_to_the_slab_Å": {"C–Ir": "1.86 to 2.43", "C–Si": "1.81 to 2.42"}, "to_the_nearest_other_copy_Å": "2.64 to 3.01", "mean_bader_charge_e": -0.97, "work_function_eV": 3.72, "largest_move_of_a_slab_atom_Å": 1.54, "the_last_copy_is_bonded": "C to 1 Si; C to 2 Ir", "the_last_copy's_wavenumbers_cm-1": "276 414 444 547 653 705 1021 1542 3096", "structure_Å": "C 8.83 0.83 2.65; C 8.87 0.99 3.85; H 8.89 1.13 4.91; C 3.77 3.56 1.91; C 3.36 3.72 3.04; H 3.01 3.86 4.04; C 1.47 10.19 3.12; C 1.66 9.90 4.28; H 1.85 9.65 5.31; C 0.72 8.69 0.59; C 1.18 7.48 1.16; H 1.99 7.55 1.89; C 1.06 1.76 0.40; C 0.83 3.09 0.84; H 1.33 3.39 1.76; C 5.00 9.66 0.93; C 4.16 9.85 1.83; H 3.69 9.90 2.80; C 5.97 5.41 2.84; C 6.13 5.28 4.04; H 6.24 5.14 5.09; C 11.42 0.82 -0.49; C 10.75 1.24 0.69; H 11.33 1.37 1.61; C 9.43 8.93 2.69; C 9.88 8.37 3.67; H 10.33 7.86 4.50; C 7.56 10.94 2.06; C 6.79 11.52 2.81; H 6.07 12.04 3.42; C 11.41 3.21 2.96; C 12.08 2.78 3.88; H 12.71 2.42 4.67; C 3.71 7.41 -0.24; C 4.15 6.66 0.88; H 3.50 6.53 1.75; C -0.13 5.98 3.18; C -0.01 6.03 4.39; H 0.07 6.04 5.46; C 7.41 8.47 0.57; C 7.31 7.21 1.19; H 8.07 6.95 1.93; C -1.98 5.30 0.80; C -1.87 6.75 0.84; H -2.60 7.30 1.44; C 2.48 0.46 2.65; C 2.58 0.52 3.86; H 2.67 0.53 4.93; C 8.11 3.50 0.97; C 8.67 4.03 2.02; H 8.25 4.47 2.93; C 5.06 1.17 0.92; C 6.02 1.20 1.74; H 6.56 1.41 2.65; C -1.64 9.89 0.76; C -1.00 10.31 1.84; H -1.45 10.86 2.67"}}, {"copies": 20, "per_nm²": 12.7, "mean_of_all_copies_eV": {"rev-vdW-DF2": 4.23, "r²SCAN+rVV10": 4.57, "optB88-vdW": 4.16, "RPBE": 4.9}, "in_rev-vdW-DF2": {"copies_by_their_bonds": {"C to 1 Si": 8, "C to 2 Ir": 2, "C to 1 Ir and 1 Si; C to 2 Ir and 1 Si": 2, "C to 1 Ir and 1 Si": 2, "C to 1 Ir": 1, "C to 1 Ir and 1 Si; C to 3 Ir and 1 Si": 1, "C to 1 Ir and 1 Si; C to 1 Si": 1, "C to 1 Ir; C to 2 Ir": 1, "C to 1 Ir and 1 Si; C to 2 Ir and 2 Si": 1, "C to 2 Ir; C to 2 Ir and 2 Si": 1}, "bonds_to_the_slab_Å": {"C–Ir": "1.89 to 2.44", "C–Si": "1.82 to 2.29"}, "to_the_nearest_other_copy_Å": "2.34 to 2.96", "mean_bader_charge_e": -0.83, "work_function_eV": 3.29, "largest_move_of_a_slab_atom_Å": 1.56, "the_last_copy_is_bonded": "C to 2 Ir; C to 2 Ir and 2 Si", "the_last_copy's_wavenumbers_cm-1": "324 436 468 586 706 869 1097 1199 3033", "structure_Å": "C 9.34 6.78 0.95; C 9.31 6.96 2.18; H 9.18 7.18 3.22; C 0.58 12.44 1.32; C 0.38 12.57 2.52; H 0.26 12.70 3.57; C -2.96 11.71 2.84; C -2.49 11.59 3.95; H -2.06 11.47 4.93; C 1.45 9.48 2.59; C 1.49 9.46 3.81; H 1.49 9.45 4.88; C -1.24 7.21 2.68; C -1.26 7.54 3.85; H -1.33 7.84 4.88; C 8.07 9.41 2.14; C 7.85 9.58 3.32; H 7.67 9.71 4.37; C 1.50 6.04 0.07; C 1.07 7.00 1.02; H 1.68 7.22 1.90; C 2.50 1.68 0.59; C 3.66 2.23 1.12; H 4.22 1.67 1.89; C -0.01 0.25 1.30; C -0.19 0.74 2.42; H -0.26 1.13 3.42; C 6.41 6.74 2.32; C 6.54 6.40 3.49; H 6.65 6.12 4.51; C 8.50 3.34 1.03; C 8.80 4.04 2.03; H 8.53 4.36 3.02; C 8.76 0.83 2.58; C 8.98 0.95 3.77; H 9.10 1.06 4.83; C 3.96 6.75 1.12; C 3.74 7.31 2.21; H 3.70 7.79 3.17; C 1.06 3.51 0.86; C 0.72 3.91 1.99; H 0.59 4.23 3.00; C 3.55 4.36 3.00; C 3.36 4.41 4.20; H 3.18 4.47 5.26; C 5.09 9.74 1.00; C 4.36 10.16 1.92; H 3.96 10.46 2.87; C 11.31 0.88 -0.52; C 10.67 1.38 0.64; H 11.20 1.56 1.59; C 11.23 4.14 2.90; C 11.42 3.85 4.07; H 11.63 3.62 5.09; C 6.17 3.23 -0.05; C 5.80 4.02 1.04; H 6.49 4.19 1.87; C -0.16 10.27 0.21; C -1.50 10.05 0.70; H -1.68 9.78 1.74"}}], "denser_layers": "With 21 copies PET-MAD's relaxations left no such layer: two copies came within bonding distance (32 starts). DFT didn't try that count. Beyond 19 in the cell further copies bind over 3.5 eV more weakly than a lone one in rev-vdW-DF2, so those rows are forced packings. A real layer may saturate well before that, or take up more by rebuilding the face further.", "unevenness": "In rev-vdW-DF2 these counts lie above patches of a thinner and a denser layer: 10 (0.44 eV a cell), 14 (0.60 eV a cell), 18 (0.59 eV a cell). Either the copies gather into islands, or the denser layer rebuilds the face, or the cell or the search missed a lower arrangement.", "whether_the_methods_agree_on_further_copies": {"margin_eV": 0.05, "on_each_member's_sign": {"agree": 3, "disagree": 0}, "on_each_pair's_order": {"agree": 3, "disagree": 0}}, "doubts": ["Some of these results are doubtful; see the notes after them."], "notes_on_the_results": {"doubts": ["With 8, 10, 12, 18, 19, 20 in the cell, atoms of the slab move by up to 1.6 Å, which the listed structures don't show. So those energies include a lifting of atoms or a rebuilding of the face, which wasn't searched for itself. They can lie several eV a cell above the lowest, so no further copy's energy is listed between such a row and the next."]}, "run_times": ["a search for a fragment's layers with the learned potential PET-MAD (168 atoms): 8,074 s on 16 vCPUs (AMD EPYC).", "anneals by molecular dynamics, and relaxations with a learned potential, and not DFT, 10 runs (99 to 156 atoms): 103 to 151 s each on one shared H100.", "relaxations with a learned potential, and not DFT, 10 runs (99 to 156 atoms): 1 to 3 s each on one shared H100.", "rev-vdW-DF2 relaxation of a slab in our DFT code, 40 runs (96 to 156 atoms): 55 to 583 s each on 16 vCPUs (AMD EPYC, Intel Xeon).", "rev-vdW-DF2 single point on a slab in our DFT code, with a search for lower electronic states, 12 runs (96 to 156 atoms): 29 to 593 s each on 16 vCPUs (AMD EPYC).", "r²SCAN+rVV10 single point on a slab in our DFT code, with a search for lower electronic states, 11 runs (96 to 156 atoms): 116 to 302 s each on 16 vCPUs (AMD EPYC).", "optB88-vdW single point on a slab in our DFT code, with a search for lower electronic states, 11 runs (96 to 156 atoms): 31 to 71 s each on 16 vCPUs (AMD EPYC).", "RPBE single point on a slab in our DFT code, with a search for lower electronic states, 11 runs (96 to 156 atoms): 21 to 69 s each on 16 vCPUs (AMD EPYC).", "rev-vdW-DF2 force constants of an adsorbate by finite differences in our DFT code, 10 runs (99 to 156 atoms): 558 to 875 s each on 16 vCPUs (AMD EPYC)."]}